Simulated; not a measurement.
{"formula": "MgIn2S4", "space_group": "Imma", "property": "relaxed structure and ground state", "method": {"name": "r²SCAN+D4", "program": "dft", "in_general": "The crystal is relaxed with density functional theory in a plane-wave PAW code, using r²SCAN+D4, with spin. That is r²SCAN, a meta-GGA functional, with the D4 correction for dispersion forces. DFT starts from a learned potential's guess (PET-MAD or PET-OMat) where that lies near the starting structure, and from the starting structure too where the guess goes far. A few collinear magnetic orders are tried wherever a moment survives, and the relaxation keeps the starting symmetry unless such an order lowers it. All this is at 0 K, for perfectly ordered crystals, without zero-point energy, spin–orbit coupling or a Hubbard U. D4 adds an attraction between pairs of atoms, whose strength goes by their elements, their numbers of neighbours and their estimated charges, and a term for triples. For many elements the pairs' strength can change abruptly with the number of neighbours, which put steps of up to 40 meV per atom in the energies of their measured crystals as we scaled the cells. Such steps turned up with Be, Na, Mg, K, Ca, Cr, Mn, Fe, Co, Ni, Rb, Sr, Tc, Ru, Pd, In, Sn, Cs, Ba, Eu, Re, Os, Tl and Pb, though seldom with some of them. Smaller ones, of up to about 7 meV per atom, also turned up with some of the other elements, most often Mo and W.", "caveats": ["The real crystal is a cubic spinel that is mostly inverse, with Mg and In mixed on the octahedral sites. This is an ordered model of the wholly inverse one, in Imma, whose a and b axes lie at 45° to the cube's."]}, "notes": ["The dispersion term of r²SCAN+D4 can change abruptly with an atom's number of neighbours. As we scaled measured crystals' cells, this put steps of up to 29 meV per atom in the energies of some with Mg, and of up to 8 meV per atom in the energies of some with In. We didn't check this crystal or its elements' references for such a step. One could make its cell and energy wrong."], "values": {"volume_Å3_per_atom": 22.03, "density_g_per_cm3": 4.12, "formation_energy_eV_per_atom": -1.065, "band_gap_eV": 1.57, "least_direct_gap_eV": 1.57, "magnetic_order": "none"}, "structure": {"cell": {"a": 7.638, "b": 7.551, "c": 10.695}, "sites": [["Mg", "4a", 0, 0, 0], ["In", "4c", 0.25, 0.25, 0.25], ["In", "4e", 0, 0.25, 0.6152], ["S", "8h", 0, 0.0118, 0.2416], ["S", "8i", 0.2281, 0.25, 0.0082]], "relaxed_in": "r²SCAN+D4", "starting_structure": "a guess, made by putting its elements into the structure of NiFe2O4 from the Materials Project", "before_relaxation": {"space_group": "Imma", "cell": {"a": 7.584, "b": 7.587, "c": 10.657}, "sites": [["Mg", "4a", 0, 0, 0], ["In", "4c", 0.25, 0.25, 0.25], ["In", "4e", 0, 0.25, 0.6225], ["S", "8h", 0, 0.0135, 0.2477], ["S", "8i", 0.2404, 0.25, 0.0084]]}}, "notes_on_the_results": {"notes": ["Relaxed MgIn₂S₄: space group Imma, 14 atoms in the primitive cell, 22.03 Å³ per atom, 4.12 g/cm³", "Neighbours: Mg has 6 S (4 at 2.57 and 2 at 2.59 Å) [MgS₆ octahedron, angles 85 to 95°]. In1 has 6 S (2 at 2.59 and 4 at 2.62 Å) [InS₆ octahedron, angles 85 to 95°]. In2 has 4 S (2 at 2.46 and 2 at 2.50 Å) [InS₄ tetrahedron, angles 104 to 115°]. S1 has 3 In (1 at 2.50 and 2 at 2.62 Å) and 1 Mg at 2.59 Å. S2 has 2 In at 2.46 and 2.59 Å and 2 Mg at 2.57 Å. The shortest Mg–Mg distance is 3.78 Å, Mg–In 3.79 Å and In–In 3.82 Å.", "Formation energy: −1.065 eV per atom, from hcp Mg (space group P6_3/mmc), fcc In (space group Fm-3m, not its usual form) and orthorhombic S₈ (space group Fddd).", "Magnetism: no moments survive from a start with parallel spins.", "Band gap (r²SCAN+D4): 1.57 eV, direct, at Γ. The valence bands are as high at a point near k = (0.42, 0, 0), to within 0.01 eV. Here k is in the reciprocal axes of the conventional cell."]}, "run_times": {"this_calculation": ["The learned potential PET-MAD, first guess at the structure, which DFT may not use (14 atoms): 12 s on 4 vCPUs (Intel Xeon).", "r²SCAN+D4 single point, 2 runs (14 atoms): 8 s (3×3×3 k-mesh, spin-polarised) and 8 s (5×5×5 k-mesh) on 4 vCPUs (AMD EPYC).", "r²SCAN+D4 relaxation (14 atoms, 3×3×3 k-mesh, 5 steps): 11 s on 4 vCPUs (AMD EPYC).", "r²SCAN+D4 single point with band energies (14 atoms, 3×3×3 k-mesh, bands at 55 k-points): 7 s on 16 vCPUs (AMD EPYC).", "r²SCAN+D4 single point with band energies, 2 runs (14 atoms, 3×3×3 k-mesh): 6 s (bands at 15 k-points) and 9 s (bands at 33 k-points) on 4 vCPUs (AMD EPYC).", "Together these used 5.5 vCPU-minutes."]}}